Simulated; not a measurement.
{"fragment": "cyclo[C(C(C)(CH3))CHCC(CH2)CHCH]", "formula": "C10H8", "face": "Ru(0001)", "about": "Part of a network of reactions for the thermal atomic layer deposition of Ru on itself. The slab was cut from the crystal at rev-vdW-DF2's lattice (a = 2.711, c = 4.276 Å), and is 6.4 Å thick, with its lowest 50% of atoms held. In rev-vdW-DF2's tests of this slab with Cl, CO and an adatom, a finer k-mesh than the energies' moved an energy of adsorption by up to 0.01 eV (0.5%), a wider cell (where the site was the same) by 0.01 eV (0.6%), and more held layers by 0.07 eV (3.3%), where the percentages are of those energies' mean size.", "method": "Plane-wave PAW DFT. rev-vdW-DF2 made the structures and vibrations, from starts that learned potentials proposed, and r²SCAN+rVV10, optB88-vdW and RPBE are single points on those structures. optB88-vdW is close kin to rev-vdW-DF2, so their agreement shows little, and RPBE has no dispersion, so it binds large fragments too weakly. A star marks what is adsorbed. Each fragment is alone in its cell on a clean face, where a film that grows is crowded and rough. Energies are electronic, with no zero-point energy unless they say so. The slab is Ru100, with its lowest 50 atoms held, in a cell of 1.59 nm² by 25 Å, with a dipole correction. Its k-mesh is 2×2 shifted for structures and 3×3 shifted for energies, which are extrapolated from a Gaussian smearing of 0.2 eV. Each energy had a search for lower electronic states. rev-vdW-DF2's also tested for a magnet, and the other methods have spin only where it found one. Free molecules and solids were relaxed in rev-vdW-DF2 too, in cells and meshes of their own, and each method has one cutoff for them and the slab. Atoms count as bonded within 1.22 times the sum of their covalent radii plus 0.1 Å, and hollows of different stacking aren't told apart. Wavenumbers are with the slab held still, so by the reduced mass the stretch of a bond to one of its atoms is too low, by up to about half where that atom is much the lighter.", "search": "The learned potential PET-MAD relaxed 112 starts, which were made by docking it at random sites. It then tried 96 changes to the lowest. Another learned potential relaxed 144 more starts. DFT relaxed 4 of the proposed structures.", "known_errors": ["Against 9 binding energies of H, O and small molecules on Ru, Rh and Ir, derived from measurements, the mean absolute error was 0.33 eV (29% of the mean size) in rev-vdW-DF2, 0.49 (43%) in r²SCAN+rVV10, 0.33 (29%) in optB88-vdW and 0.29 (25%) in RPBE. In rev-vdW-DF2, all of them were too strong. RPBE's error is mostly that of NH₃ and two alkanes, which it binds too weakly or not at all. In rev-vdW-DF2, 7 differences between them of over 0.2 eV (0.61 on average) were 25% off, and 100% had the right sign. So rev-vdW-DF2 missed our pass mark (0.2 eV and 25%, with differences under 50% off and 85% right in sign). Trends between faces are barely tested. No measured case had a halogen, a precursor or a large ligand, or was on Mo or a compound.", "A random 75 early fragments were searched again, about three times as hard and from another seed. In rev-vdW-DF2 that found a state over 0.1 eV lower (3% of a mean formation energy) in 6 of them, by at most 0.8 eV. The larger ones among them had had about 50 to 65 starts on PET-MAD, where later ones have 112."], "first_starts_that_became_something_else_on_PET-MAD": {"cyclo[C(C(C)(CH3))CCC(CH2)CHCH]* + H*": 3, "[CH2][C]1[C][CH][C]2([C][C]2[CH3])[CH][CH]1*": 2, "cyclo[C(CCCH3)CHCC(CH2)CHCH]*": 2, "[CH][C]123[CH][CH][C]([CH2])[C]1[C]2[C]3[CH3]*": 1, "others": 4}, "formation_energy_eV": {"reaction": "10 CH4(g) → cyclo[C(C(C)(CH3))CHCC(CH2)CHCH]* + 16 H2(g)", "rev-vdW-DF2": 7.99, "r²SCAN+rVV10": 9.02, "optB88-vdW": 8.31, "RPBE": 11.88, "range": "3.89 eV, 42% of their mean size (1.03 eV without RPBE)", "signs": "agree"}, "in_rev-vdW-DF2": {"bonded": "C to 3 Ru; C to 1 Ru (×5); C to 2 Ru (×2)", "bonds_to_the_slab_Å": {"C1–Ru(s)": [2.0, 2.05, 2.07], "C2–Ru(s)": [2.19], "C7–Ru(s)": [2.46], "C8–Ru(s)": [2.12], "C10–Ru(s)": [2.13, 2.25], "C11–Ru(s)": [2.11], "C12–Ru(s)": [2.28, 2.48], "C17–Ru(s)": [2.26]}, "own_bonds_Å": {"C1–C2": 1.45, "C2–C3": 1.51, "C2–C7": 1.49, "C7–C8": 1.46, "C8–C10": 1.47, "C10–C11": 1.47, "C11–C12": 1.46, "C11–C15": 1.45, "C7–C17": 1.47, "C15–C17": 1.43}, "bader_charge_e": -1.2, "bader_charges_e": {"C1": -0.51, "C2": -0.07, "C3": 0.03, "C7": -0.06, "C8": -0.12, "C10": -0.27, "C11": -0.1, "C12": -0.22, "C15": -0.08, "C17": -0.11}, "work_function_eV": {"clean": 5.29, "with_it": 4.59}, "d_band_centre_of_the_bonded_atoms_when_clean_eV": -1.46, "largest_move_of_a_slab_atom_Å": 0.15, "wavenumbers_cm-1": "121 124 141 174 217 243 260 290 335 376 387 427 448 473 515 535 568 582 602 662 671 685 731 758 798 842 913 927 945 954 994 1007 1076 1112 1178 1192 1215 1250 1263 1288 1343 1353 1374 1407 1420 1426 2811 2919 2983 2995 3011 3014 3046 3088", "poses_and_their_eV_above_it_on_the_structures_mesh": [["C to 3 Ru; C to 1 Ru (×5); C to 2 Ru (×2)", 0.0], ["C to 3 Ru (×2); C to 1 Ru (×6)", 0.2], ["C to 3 Ru (×2); C to 1 Ru (×5); C to 2 Ru", 0.2], ["C to 3 Ru; C to 1 Ru (×7); C to 2 Ru", 0.25]], "structure_Å": "C1 0.00 0.00 1.29; C2 -0.17 1.16 2.14; C3 0.86 1.51 3.18; H4 1.08 2.59 3.22; H5 0.52 1.20 4.18; H6 1.80 0.99 2.96; C7 -1.47 1.90 2.12; C8 -2.78 1.26 2.05; H9 -2.87 0.21 2.36; C10 -3.96 2.05 1.69; C11 -3.93 3.47 2.04; C12 -5.14 4.29 1.93; H13 -5.10 5.28 2.39; H14 -6.09 3.75 2.18; C15 -2.65 4.10 2.26; H16 -2.62 5.14 2.62; C17 -1.43 3.36 2.25; H18 -0.55 3.81 2.71; Ru(s) 1.49 -0.78 0.13; Ru(s) 0.12 1.63 0.02; Ru(s) -1.33 -0.83 0.05; Ru(s) -2.60 1.55 -0.04; Ru(s) -5.31 1.52 0.12; Ru(s) -3.98 3.98 0.00; Ru(s) -6.69 3.95 0.03; Ru(s) -1.25 3.98 0.09"}, "run_times": ["a search for a fragment's poses with the learned potential PET-MAD (118 atoms): 1,522 s on 16 vCPUs (AMD EPYC).", "relaxations with a learned potential, and not DFT (118 atoms): 28 s on one shared H100.", "rev-vdW-DF2 relaxation of a slab, 5 runs (100 to 118 atoms): 82 to 445 s each on 16 vCPUs (AMD EPYC).", "rev-vdW-DF2 single point on a slab, with a search for lower electronic states, 3 runs (100 to 118 atoms): 47 to 1,370 s each on 16 vCPUs (AMD EPYC).", "r²SCAN+rVV10 single point on a slab, with a search for lower electronic states, 2 runs (100 to 118 atoms): 266 to 516 s each on 16 vCPUs (AMD EPYC).", "optB88-vdW single point on a slab, with a search for lower electronic states, 2 runs (100 to 118 atoms): 78 to 171 s each on 16 vCPUs (AMD EPYC).", "RPBE single point on a slab, with a search for lower electronic states, 2 runs (100 to 118 atoms): 54 to 130 s each on 16 vCPUs (AMD EPYC).", "rev-vdW-DF2 force constants of an adsorbate by finite differences in the DFT code, 3 runs (118 atoms): 1,904 to 2,139 s each on 16 vCPUs (AMD EPYC)."]}